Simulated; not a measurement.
{"formula": "PtAs2", "space_group": "Pa-3", "property": "the band gap as a Kohn–Sham gap plus an explicit derivative discontinuity", "method": {"name": "the GLLB-SC potential, starting from the crystal as relaxed in r²SCAN", "program": "GPAW 26.7.0", "run_in": "GLLB-SC", "in_general": "Kuisma and colleagues' potential (2010) models exact exchange, and jumps when an electron is added. It runs self-consistently on the ground state's structure, in any antiferromagnetic order, without spin–orbit coupling. Against measured gaps (Tran and Blaha's list, 2017), at measured cells, ours err by 0.35 eV without bias for 29 common s–p semiconductors. They average 0.8 eV too high for 19 wide-gap insulators, and 0.9 too low for four copper(I) compounds. GPAW gives the levels and the discontinuity, and our own scripts find the band edges. Any check in JDFTx uses pseudopotentials from an atomic solver of our own, since it can't read GPAW's files."}, "structure": {"cell": {"a": 6.009}, "sites": [["Pt", "4a", 0, 0, 0], ["As", "8c", 0.384, 0.384, 0.384]], "relaxed_in": "r²SCAN", "starting_structure": "a measured one from the Crystallography Open Database"}, "values": {"band_gap_in_GLLB-SC_in_eV": 0, "excess_of_the_least_direct_gap_over_the_band_gap_in_GLLB-SC_in_eV": null}, "notes_on_the_results": {"notes": ["Band gap in GLLB-SC, by GPAW, on the structure that r²SCAN gave: none, or under 0.05 eV, as the valence and conduction bands touch or nearly do. The valence bands' top is at a point near k = (0.37, 0, 0.36), and the conduction bands' bottom at R. Here k is in the reciprocal axes of the conventional cell.", "With no gap between the Kohn–Sham levels, there is no derivative discontinuity to add.", "Band gap in r²SCAN itself, by our DFT code in the ground state: 0.36 eV, indirect, from a point near k = (0.37, 0.37, 0) to R."]}, "run_times": {"this_calculation": ["GPAW, GLLB-SC ground state and band-edge search (12 atoms, 5×5×5 k-mesh): 4.8 min on 16 vCPUs (Intel Xeon)."]}}